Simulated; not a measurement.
{"step": "Al(dmap)I2* → Al(dmap)I* + I*", "abbreviations": {"dmap": "1-dimethylamino-2-propoxide, C5H12NO"}, "face": "Ni₂Al₃(10-11)", "about": "Part of a network of reactions for the thermal atomic layer deposition of Ni2Al3 on itself. The slab was cut from the crystal at rev-vdW-DF2's lattice (a = 4.023, c = 4.895 Å), and is 8.5 Å thick, with its lowest 56% of atoms held and Al outermost. In rev-vdW-DF2 it had the lowest surface energy of 27 endings of 9 low-index faces that aren't polar, each in its smallest cell, at chemical potentials midway between those of the film's equilibria with its two neighbouring solids. In rev-vdW-DF2's tests of this slab with Cl, CO and an adatom, a finer k-mesh than the energies' moved an energy of adsorption by up to 0.01 eV (0.9%), a wider cell (where the site was the same) by 0.01 eV (0.9%), and more held layers by 0.04 eV (2.9%), where the percentages are of those energies' mean size.", "method": "Plane-wave PAW DFT in our DFT code. rev-vdW-DF2 made the structures and vibrations, from starts that learned potentials proposed, and r²SCAN+rVV10, optB88-vdW and RPBE are single points on those structures. optB88-vdW is close kin to rev-vdW-DF2, so their agreement shows little, and RPBE has no dispersion, so it binds large fragments too weakly. A star marks what is adsorbed. Each fragment is alone in its cell on a clean face, where a film that grows is crowded and rough. Energies are electronic, with no zero-point energy unless they say so. The slab is Al96Ni48, with its lowest 80 atoms held, in a cell of 1.93 nm² by 27.5 Å, with a dipole correction. Its k-mesh is 2×2 shifted for structures and 3×3 for energies, which are extrapolated from a Gaussian smearing of 0.2 eV. Each energy had a search for lower electronic states. rev-vdW-DF2's also tested for a magnet, and the other methods have spin only where it found one. Wavenumbers are with the slab held still, so by the reduced mass the stretch of a bond to one of its atoms is too low, by up to about half where that atom is much the lighter. Reactants and products are each at their lowest found, and apart, from runs that aren't among those timed here. Free molecules and solids were relaxed in rev-vdW-DF2 too, in cells and meshes of their own, and each method has one cutoff for them and the slab. Atoms count as bonded within 1.22 times the sum of their covalent radii plus 0.1 Å, and hollows of different stacking aren't told apart.", "search": "The learned potential PET-MAD began 18 scans and 40 guesses with the bonds half made, and refined the lowest, which it also tried at 24 other places. Another learned potential climbed from 32 copies of the lowest tops. DFT tried 3 of the lowest paths, and a lower one may exist. Moves between sites and conformers are taken to be faster than the step. One calculator jumped between all these structures, which is the likely cause of any warning on its trajectory's energy.", "known_errors": ["Against 15 barriers of small molecules on Ru, Rh, Ir and NiAl, derived from measurements (three are those of functionals that match molecular beams, one of them RPBE), the mean absolute error was 0.41 eV (46% of the mean size) in rev-vdW-DF2, 0.50 (55%) in r²SCAN+rVV10, 0.35 (39%) in optB88-vdW and 0.16 (18%) in RPBE. On average rev-vdW-DF2 put the 7 from the gas 0.56 eV (77%) too low, the 5 splittings on the surface 0.29 eV (31%) too low and the 3 recombinations 0.28 eV (22%) too high. In rev-vdW-DF2, 29 differences between them of over 0.2 eV (0.87 on average) were 58% off, and 86% had the right sign. So rev-vdW-DF2 missed our pass mark (0.2 eV and 25%, with differences under 50% off and 85% right in sign). RPBE met it. Trends between faces are barely tested. No measured case had a halogen, a precursor or a large ligand, or was on Mo or a silicide.", "In all 26 whole reactions that were checked against tabulated enthalpies (of metal halides, carbonyls and RuO₄), all four methods put the way from the gaseous precursor to the film too far uphill, by a mean 1.6 to 1.9 eV a molecule (47% to 57% of the mean size). Their spread doesn't show this error, and how it's shared among the steps is unknown.", "A random 162 steps were searched again on PET-MAD alone, about three times as hard and from another seed. In rev-vdW-DF2 its top was over 0.1 eV lower (about 14% of a typical barrier) in 24, and that much higher in 11. Only 10 of the lower ones were converged saddles that lead to the products, and those were at most 0.5 eV lower.", "As a test of the program alone, VASP made r²SCAN+rVV10 single points on the same structures for 1099 steps of smaller fragments without spin. Its barriers differed from our DFT code's by a mean 0.004 eV (0.6% of their mean size), and by at most 0.03."], "outcome": "The top is a saddle that was converged on DFT's forces, with a negative curvature along its mode. DFT relaxations from its two sides gave the structures before and after it. Those could stop at 0.05 eV/Å, so either may be a shelf and no true minimum. The Al–I distance is already 3.48 Å in the minimum before this saddle, which is past what counts as a bond. ", "reaction_energy_eV": {"rev-vdW-DF2": -0.54, "r²SCAN+rVV10": -0.53, "optB88-vdW": -0.54, "RPBE": -0.79, "range": "0.26 eV, 43% of their mean size (0.01 eV without RPBE)", "signs": "agree"}, "in_rev-vdW-DF2": {"apart": {"Al(dmap)I2*": "Al to 2 Al; O to 1 Al; N to 1 Al; I to 2 Al", "Al(dmap)I*": "Al to 2 Al; O to 1 Al; I to 1 Al", "I*": "I to 2 Al"}, "along_the_path": {"before": {"eV_against_the_top_on_the_structures_mesh": -0.18, "parting_Al1–I22_Å": 3.48, "bonded": "Al to 2 Al; O to 1 Al; I to 1 Al (×2)"}, "top": {"eV_against_the_top_on_the_structures_mesh": 0.0, "parting_Al1–I22_Å": 3.42, "bonded": "Al to 3 Al; O to 1 Al; I to 1 Al (×2)"}, "after": {"eV_against_the_top_on_the_structures_mesh": -0.4, "parting_Al1–I22_Å": 4.41, "bonded": "Al to 4 Al; O to 1 Al; I to 2 Al (×2)"}}, "at_the_top": {"bonds_to_the_slab_Å": {"Al1–Al(s)": [2.45, 3.01, 3.01], "O8–Al(s)": [1.96], "I21–Al(s)": [2.74], "I22–Al(s)": [2.75]}, "own_bonds_Å": {"C2–C6": 1.52, "Al1–O8": 1.86, "C6–O8": 1.44, "C6–C9": 1.53, "Al1–N12": 2.06, "C9–N12": 1.5, "N12–C13": 1.49, "N12–C17": 1.49}, "bader_charge_e": -1.57, "bader_charges_e": {"Al1": 0.85, "C2": 0.01, "C6": 0.48, "O8": -1.44, "C9": 0.27, "N12": -1.14, "C13": 0.27, "C17": 0.27, "I21": -0.72, "I22": -0.72}, "work_function_eV": {"clean": 3.88, "with_it": 3.17}, "largest_move_of_a_slab_atom_Å": 0.27, "structure_Å": "Al1 0.00 0.00 2.15; C2 -0.52 3.96 3.25; H3 0.25 4.55 2.73; H4 -1.47 4.05 2.71; H5 -0.65 4.39 4.26; C6 -0.09 2.51 3.36; H7 0.88 2.46 3.90; O8 0.08 1.86 2.09; C9 -1.15 1.68 4.09; H10 -2.11 1.80 3.56; H11 -1.28 1.99 5.14; N12 -0.80 0.22 4.04; C13 -2.02 -0.61 4.21; H14 -2.73 -0.39 3.40; H15 -1.74 -1.67 4.16; H16 -2.49 -0.39 5.18; C17 0.17 -0.12 5.13; H18 1.05 0.53 5.05; H19 -0.32 0.03 6.11; H20 0.48 -1.16 5.01; I21 3.18 0.29 2.83; I22 0.64 -3.30 2.76; Al(s) -1.93 -1.09 0.11; Al(s) 0.29 2.25 0.18; Al(s) 0.74 -0.53 -0.12; Al(s) 3.66 -0.07 0.16; Al(s) 1.44 -3.37 0.13"}}, "notes": ["Whatever has over nine atoms other than H is in a wider cell than the rest. Each energy is taken against its own cell's clean slab.", "Past the top further bonds part, to give Al(dmap)* + 2 I*, so the path doesn't end at the equation's products, and any backward rate follows only from detailed balance.", "No barrier was sought between the gas and its adsorbed state.", "In RPBE the top lies below the reactants or the products, so the barrier is only the rise to the higher of those."], "run_times": ["a search for a fragment's poses with the learned potential PET-MAD (166 atoms): 1,505 s on 16 vCPUs (AMD EPYC).", "a search for a step's saddles with the learned potential PET-MAD (166 atoms): 1,601 s on 16 vCPUs (Intel Xeon).", "rev-vdW-DF2 search for a saddle and its ends in our DFT code, with the learned potential PET-MAD choosing the steps, 5 runs (166 atoms): 587 to 13,533 s each on 16 vCPUs (AMD EPYC, Intel Xeon).", "rev-vdW-DF2 relaxation of a slab in our DFT code (144 atoms): 128 s on 16 vCPUs (Intel Xeon).", "rev-vdW-DF2 single point on a slab in our DFT code, with a search for lower electronic states, 2 runs (144 atoms): 99 to 707 s each on 16 vCPUs (AMD EPYC, Intel Xeon).", "r²SCAN+rVV10 single point on a slab in our DFT code, with a search for lower electronic states, 2 runs (144 to 166 atoms): 280 to 380 s each on 16 vCPUs (AMD EPYC, Intel Xeon).", "optB88-vdW single point on a slab in our DFT code, with a search for lower electronic states, 2 runs (144 to 166 atoms): 102 to 110 s each on 16 vCPUs (AMD EPYC).", "RPBE single point on a slab in our DFT code, with a search for lower electronic states, 2 runs (144 to 166 atoms): 76 to 150 s each on 16 vCPUs (AMD EPYC, Intel Xeon).", "searches for saddles and their ends with a learned potential, and not DFT (166 atoms): 26 s on one shared H100.", "rev-vdW-DF2 relaxation of a held top in our DFT code, with the learned potential PET-MAD choosing the steps (166 atoms): 179 s on 16 vCPUs (AMD EPYC).", "a run of our DFT code that needed more memory (166 atoms): 1,020 s on 16 vCPUs (Intel Xeon).", "rev-vdW-DF2 single point on a slab in our DFT code, with a search for lower electronic states (166 atoms): 433 s on 32 vCPUs (AMD EPYC).", "rev-vdW-DF2 force constants of an adsorbate by finite differences in our DFT code, 4 runs (166 atoms): 1,270 to 2,820 s each on 16 vCPUs (Intel Xeon)."]}